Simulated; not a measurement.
{"formula": "Rb4Pu3SnTe8", "space_group": "R-3m", "property": "Bader charges", "method": {"name": "r²SCAN+rVV10, with Bader's analysis of the density", "program": "our DFT code", "known_error": "In our tests on over 100 crystals, our DFT code's and VASP's mean charges of an element differed by 0.01 e in the median, and by about 0.3 e at most, in perchlorates, where our DFT code's match a calculation with all the electrons."}, "notes": ["Sites are numbered by element in the order of the structure's list, and are given only where an element's atoms differ by 0.05 e or more.", "A Bader charge is not an oxidation state: in a salt it's usually smaller, and in an alloy it also counts how the atoms share the space.", "Our own script averages the atoms' charges, and gives any maximum of the density on a bond between two like atoms of a non-metal or metalloid to those atoms.", "Electrons between the atoms, as in an electride, count as an atom's unless the density has a maximum there.", "The values leave out spin–orbit coupling.", "The remaining notes are on the crystal's structure and ground state.", "A partly filled 5f shell has several states in r²SCAN, and a calculation can end in one that is up to 0.1 eV per atom above the lowest, with another gap and another ranking of the magnetic orders. In our tests, r²SCAN's volumes for metals with moments on plutonium ran from 6% too small to 10% too large.", "The ground state's moments on plutonium are the spins alone, without the orbital moments that spin–orbit coupling brings. The real moments on plutonium, and their order, may be quite different, and in many such metals they vanish.", "DFT can miss strong correlation in the 5f bands of plutonium, so the real states at the Fermi level may be quite different.", "r²SCAN+rVV10 can give a metal moments that are too large, or that the real one lacks, and can choose the wrong order."], "caution": "The crystal's structure or ground state is in some doubt; see the notes after the results.", "values": {"mean_charges_e": {"Rb": 0.78, "Pu": 1.63, "Sn": 0.77, "Te": -1.1}, "charges_of_unlike_sites_e": {"Te1": -1.15, "Te2": -1.08}, "mean_basin_volumes_Å3": {"Rb": 30.1, "Pu": 23.3, "Sn": 26.3, "Te": 49.4}}, "structure": {"cell": {"a": 9.207, "c": 25.017}, "sites": [["Rb", "3a", 0, 0, 0], ["Rb", "9e", 0.5, 0, 0], ["Pu", "9d", 0.5, 0, 0.5], ["Sn", "3b", 0, 0, 0.5], ["Te", "6c", 0, 0, 0.2338], ["Te", "18h", 0.1629, 0.8371, 0.0995]], "relaxed_in": "r²SCAN+rVV10", "starting_structure": "a calculated one from the Alexandria database"}, "ground_state": {"method": "r²SCAN+rVV10", "program": "our DFT code", "energy_above_hull_meV_per_atom": 21, "magnetic_order": "ferromagnetic", "kind_of_order_is_decided_in_this_method": false}, "notes_on_the_results": {"notes": ["The remaining notes are on the crystal's structure and ground state.", "The magnetic order is undecided, since the lowest states are too close to rank with confidence."]}, "run_times": {"this_property": ["Our DFT code, r²SCAN+rVV10 single point with Bader charges (16 atoms, 8×8×8 k-mesh, spin-polarised): 16 min on 16 vCPUs (Intel Xeon)."]}}